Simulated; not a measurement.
{"what": "The passage of one He atom from the gas through monolayer 1H-WS₂ with a vacancy of one W and three of its S neighbours (cut from the upper face).", "series": ["Gases through monolayer 1H-WS₂ with a vacancy of one W and three of its S neighbours (cut from the upper face) (the gas changes)", "He through openings in monolayer 1H-WS₂ (the opening changes)"], "method": "Plane-wave PAW DFT in VASP 6.6.1, with Gaussian smearing of 0.01 eV, and a correction of the energy for the cell's dipole. Structures, and every value that names no other method, are from r²SCAN+rVV10 on Γ alone, at its own lattice constant. Structures, paths and vibrations are on quicker settings (450 eV, coarser grids and softer datasets), and the values under energies are single points at 500 eV. At each minimum and top the next lower total moment was tried too. So was the next higher, if the free guest and the empty sheet have that much, if moments were opposed, or if the gap for turning a spin was under 1.2 eV. Where a low-lying state had two or more unpaired electrons on separate atoms, one start with those opposed was tried as well. The values of HSE06+D3(BJ), rev-vdW-DF2, RPBE+D3(0) are single points at those structures, from r²SCAN+rVV10's lowest spin state and any of another total within 0.4 eV, and not their own minima or saddles. HSE06's coarse exchange grid moves a helium atom's energy with its place, so each of its values counts from the lone atom at that same place. D3 is added by the library dftd3, with no three-body term. Each value under energies includes the change that r²SCAN+rVV10 gave on a shifted 2×2 k-mesh. The periodic cell is neutral, with one guest, and the sheet free-standing, with no substrate or field. Spin is collinear, with no spin–orbit coupling. Energies are static, with no zero-point or thermal terms, except where they say so.", "search": "The learned potential PET-MAD-S 1.6 proposed the structures. It relaxed the gas from 36 random places and turns within the sheet, each at a fixed height and within 2.0 Å of the defect's middle, and from ten above it. From 6 of the lowest of those in which the gas and the sheet stayed whole, it pulled the gas out to both sides, which gave 6 whole ways through. r²SCAN+rVV10 followed the lowest 2 unlike ones from end to end, by our own optimiser: each image was relaxed across the path, with a spring to its proposed place, and the saddles of any highest humps were then converged with no spring. A saddle's order was tested only in the gas's own vibrations. Minima were relaxed in r²SCAN+rVV10 with every atom free and the cell fixed. No way was tried on which the gas comes out in pieces or changes atoms with the sheet, and reactions weren't searched for, so a lower route or minimum may exist.", "lab_check": "This kind missed four of its five marks against measurements, in r²SCAN+rVV10, one of them only for want of two rates. The barriers out of bilayer silica's cage for Ar, Kr and Xe are 1% under, 11% over and 22% over those that we infer from release temperatures on Ru (Zhong et al., Adv. Funct. Mater. 29, 1806583), so their rise from Ar to Xe is 57% too steep. Ten wells on graphene are 19% deeper in all than values scaled from graphite's, and neon's twice as deep. Three wells' heights are within 4%. Of twelve measured limits on rates through perfect sheets, ten are met, and for two we have no rate. We found no measured barrier for a known vacancy, boundary or hole, so those are unchecked.", "known_errors": "The search can miss a lower path or minimum. Eight random cases were searched again, harder and from another seed: seven gave the same within 2 meV, and one a top 16% higher. In cells 1.8 times as large, three cases on graphene and h-BN had tops and wells within 7%. The other functionals are at the main one's lattice constant, so part of their spread is strain. In graphene and h-BN, RPBE gains about 0.8 eV for each Å by which the sheet's bonds lengthen in all, which can be most of a low barrier, and rev-vdW-DF2 a third of that. On the chalcogenides that turns the relaxations' noise into up to 0.01 eV, or all of helium's well. ", "definitions": "Energies count from the free, relaxed gas and the empty sheet, unless they say otherwise. The path runs from above the sheet to below it. A height is that of the gas's centre of mass over the sheet's middle plane, as that lies about the opening. A well is a minimum in which the gas is whole, and none of its atoms lies within 1.2 times their covalent radii's sum of one of the sheet's. A minimum that fails that test counts as bonded, but for a noble gas's. The energy that is simply called the well's is that of the lowest before the path's first hump, or where the faces are alike, of any deeper one after its last, whose mirror image would come first. One within the opening is any between the first and last humps, and can lie outside the sheet. The contacts are the shortest, and the tightest for the atoms' covalent radii, and needn't be whole shells. An element's widening is the mean move, away from the gas and within the sheet's plane, of its atom that is nearest to the gas and any up to 0.3 Å further.", "empty_sheet": {"cell": "W26S51", "lattice_constant_A": 3.175, "faces_are_alike": false, "widest_straight_channel_radius_to_the_nuclei_A": 1.71, "cell_moment_muB": 0, "gap_between_the_cells_levels_at_Γ_eV": {"r²SCAN+rVV10": 0.99, "HSE06+D3(BJ)": 1.38}, "about": "It was relaxed from the lowest form that an earlier search, in our DFT code, had found from starts near the plain cut. One whose atoms have hopped to other sites could be lower.", "largest_move_as_the_opening_relaxed_A": 2.45, "rebuilt": "The form that is used here has moved one S from a height of -1.6 to 0.8 Å."}, "free_gas": {"moment_muB": 0}, "outcome": "No well is given, as the one that was found proved unreliable.", "energies": {"top_over_the_free_gas_eV": {"r²SCAN+rVV10": 1.96, "HSE06+D3(BJ)": 2.05, "rev-vdW-DF2": 1.88, "RPBE+D3(0)": 1.92}}, "agreement": {"top_over_the_free_gas": "The 4 functionals span 0.17 eV (9% of r²SCAN+rVV10's value), and agree on the sign."}, "the_gas's_vibrations_per_cm": {"about": "Harmonic, with the sheet held still, and negative where imaginary. Those under about 100 are within the noise.", "at_the_top": [493, 702], "along_the_path": -286}, "what_zero_point_energy_would_add_to_the_top_eV": 0.074, "rates": {"about": "Passages a second through one opening, from the gas at 1 bar, by harmonic transition-state theory with no tunnelling: the prefactor times exp(−top/kT). The prefactor has the ideal gas's free energy, and its vibrations and zero-point energy, free and at the top, with the sheet held still and soft or imaginary modes taken as at least 50 cm⁻¹. It counts one saddle, however many alike there are, and assumes that the opening is empty, so it's rough, by a factor of ten or more. A method whose rate would exceed that at which the gas arrives at the channel is left out.", "at_25_C": {"the_gas's_entropy_J_per_mol_K": 126, "log10_of_arrivals_per_s": 8.8, "log10_of_the_prefactor_per_s": 6.1, "log10_of_the_rate_per_s": {"r²SCAN+rVV10": -27.0, "HSE06+D3(BJ)": -28.6, "rev-vdW-DF2": -25.7, "RPBE+D3(0)": -26.4}, "spread_in_decades": 2.9}, "at_400_C": {"the_gas's_entropy_J_per_mol_K": 143, "log10_of_arrivals_per_s": 8.7, "log10_of_the_prefactor_per_s": 6.5, "log10_of_the_rate_per_s": {"r²SCAN+rVV10": -8.2, "HSE06+D3(BJ)": -8.8, "rev-vdW-DF2": -7.6, "RPBE+D3(0)": -7.9}, "spread_in_decades": 1.3}}, "top_of_the_path": {"height_A": -0.4, "from_the_axis_A": 0.24, "closest_contacts_A": ["He to S 2.31", "He to S 2.31", "He to S 2.32", "He to W 3.06", "He to W 3.06", "He to W 3.26"], "bader_charge_e": -0.06, "widening_A": {"S": 0.27, "W": 0.03}, "largest_move_of_a_sheet_atom_A": 0.72, "cell_moment_muB": 0, "gap_between_the_cells_levels_at_Γ_eV": {"r²SCAN+rVV10": 0.51, "HSE06+D3(BJ)": 0.81}, "energy_of_deforming_the_sheet_alone_eV": 0.87}, "path": {"about": "In r²SCAN+rVV10 on the quicker settings and the coarser mesh, with the smearing's entropy. Here energies count from the first image, in which the gas is already near the sheet. The images include the saddles that were climbed. The others are only roughly relaxed, on springs, and can lie a few per cent over those. Of two humps that mirror each other only one was climbed. ", "images_height_A": [3.78, 3.67, 3.14, 2.61, 2.08, 1.55, 1.04, 0.58, 0.2, -0.4, -1.02, -1.44, -1.87, -2.36, -2.82, -3.28, -3.78, -4.31], "images_eV": [0.0, -0.01, 0.01, 0.06, 0.18, 0.36, 0.63, 1.04, 1.53, 1.92, 1.56, 1.03, 0.52, 0.18, 0.04, -0.01, -0.01, -0.01], "saddles": [{"height_A": -0.4, "eV": 1.92}], "other_paths_tops_eV": [1.92]}, "structures": {"about": "Cartesian positions in Å, from r²SCAN+rVV10, of the guest and then of 24 of the sheet's atoms about its way.", "cell": [[14.286, 8.248, 0.0], [-14.286, 8.248, 0.0], [0.0, 0.0, 17.0]], "empty": ["W 3.18 0.02 -0.01", "S 4.72 -0.87 1.55", "S 4.73 -0.93 -1.57", "S -2.98 1.72 1.44", "S -3.18 1.83 -1.69", "S 1.17 -0.68 0.84", "W -1.57 2.79 -0.19", "S 0.06 1.61 -1.23", "S -1.56 4.52 1.47", "W 1.63 2.81 -0.10", "S 3.10 1.85 1.53", "S 3.18 1.78 -1.61", "S 1.56 4.57 1.51", "S 1.63 4.59 -1.63", "W -1.62 -2.81 -0.10", "S -0.05 -3.61 1.53", "S 0.05 -3.64 -1.61", "W 1.57 -2.76 -0.01", "S 3.11 -3.65 1.55", "S 3.17 -3.63 -1.57", "S -3.18 -3.64 1.51", "S -4.69 -0.91 1.47", "W -3.20 -0.03 -0.19", "S -1.36 -0.86 -1.23"], "top_of_the_path": ["He 0.21 -0.12 -0.33", "W 3.23 -0.12 0.15", "S 4.83 -0.90 1.66", "S 4.73 -0.98 -1.50", "S -2.89 1.67 1.33", "S -3.17 1.83 -1.73", "S 1.50 -0.87 1.45", "W -1.53 2.87 -0.28", "S 0.02 1.82 -1.57", "S -1.53 4.54 1.43", "W 1.52 2.87 -0.18", "S 3.00 1.87 1.51", "S 3.12 1.65 -1.54", "S 1.51 4.58 1.48", "S 1.63 4.64 -1.69", "W -1.72 -2.75 -0.18", "S -0.12 -3.53 1.51", "S 0.13 -3.53 -1.54", "W 1.72 -2.74 0.15", "S 3.20 -3.73 1.66", "S 3.21 -3.61 -1.50", "S -3.21 -3.60 1.48", "S -4.69 -0.94 1.43", "W -3.25 -0.11 -0.28", "S -1.57 -0.93 -1.57"]}, "run_times": ["r²SCAN+rVV10 relaxations of the perfect sheet's unit in VASP, at eight lattice constants (3 atoms): 508 s on 32 vCPUs (AMD EPYC).", "r²SCAN+rVV10 relaxation in VASP, with any trials of other spin states, 5 runs (77 to 78 atoms): 556 to 4,647 s each on 32 vCPUs (AMD EPYC, Intel Xeon).", "a search for resting places and paths, by the learned potential PET-MAD-S 1.6 (78 atoms): 632 s on 8 vCPUs (Intel Xeon).", "r²SCAN+rVV10 relaxation of one image across its path, in VASP, 37 runs (78 atoms): 393 to 2,078 s each on 16 vCPUs (AMD EPYC, Intel Xeon).", "r²SCAN+rVV10 search for a saddle in VASP, with the guest's vibrations and any trials of other spin states there, 2 runs (78 atoms): 2,807 to 3,270 s each on 32 vCPUs (AMD EPYC).", "single points in VASP, with any trials of other spin states, by r²SCAN+rVV10, rev-vdW-DF2, RPBE+D3(0), 4 runs (77 to 78 atoms): 4,323 to 9,980 s each on 16 vCPUs (AMD EPYC, Intel Xeon).", "single points in VASP, with any trials of other spin states, by r²SCAN+rVV10, HSE06+D3(BJ), 4 runs (77 to 78 atoms): 2,690 to 26,322 s each on 32 vCPUs (AMD EPYC, Intel Xeon).", "single points in VASP, with any trials of other spin states, by r²SCAN+rVV10, HSE06+D3(BJ), 4 runs (1 atoms): 186 to 237 s each on 8 vCPUs (AMD EPYC).", "single points in VASP, with any trials of other spin states, by r²SCAN+rVV10 (77 atoms): 6,250 s on 16 vCPUs (Intel Xeon).", "single points in VASP, with any trials of other spin states, by r²SCAN+rVV10, rev-vdW-DF2, RPBE+D3(0) (1 atoms): 313 s on 8 vCPUs (AMD EPYC).", "single points in VASP, with any trials of other spin states, by r²SCAN+rVV10 (1 atoms): 49 s on 8 vCPUs (AMD EPYC)."]}